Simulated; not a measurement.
{"formula": "LiTaSiO5", "space_group": "P2_1/c", "property": "spin–orbit splittings at the band edges", "method": {"name": "r²SCAN with spin–orbit coupling", "program": "dft", "known_error": "In our tests on 11 semiconductors with no atom heavier than tellurium, r²SCAN's split-off energies were typically 5% under the measured ones (in Carrier and Wei, arXiv:cond-mat/0403409), while its gaps are usually too narrow, and its spin splittings have had only one test against measurement (Sakano et al., arXiv:1205.3005)."}, "notes": ["The bands, and so the gap, were made self-consistent with spin–orbit coupling, with no atom moved.", "The crystal has an inversion, which with time reversal keeps every level twofold, so no band's spins are split.", "Coordinates of k are in the reciprocal axes of the conventional cell.", "The remaining notes are on the crystal's structure and ground state.", "In a wide-gap oxide of Ti, V, Nb, Ta, Mo or W, the gap in r²SCAN is typically 0 to 15% below the measured edge of absorption, by our tests."], "values": {"r²SCAN_gap_without_the_coupling_eV": 4.42, "r²SCAN_gap_with_the_coupling_eV": 4.37, "valence_top_at": "zone-boundary point k = (0.5, 0.5, 0)", "conduction_bottom_at": "zone-boundary point k = (0.5, 0.5, 0)", "valence_spin_splitting_meV": 0, "valence_spin_splitting_coefficient_α_eV_Å": 0, "conduction_spin_splitting_meV": 0, "conduction_spin_splitting_coefficient_α_eV_Å": 0}, "structure": {"cell": {"a": 7.445, "b": 7.885, "c": 7.471, "beta": 119.45}, "sites": [["Li", "4e", 0.2509, 0.0672, 0.3081], ["Ta", "4e", 0.2484, 0.7395, 0.5083], ["Si", "4e", 0.2495, 0.11, 0.741], ["O", "4e", 0.0573, 0.2425, 0.6466], ["O", "4e", 0.2357, 0.5119, 0.4092], ["O", "4e", 0.2512, 0.6719, 0.7526], ["O", "4e", 0.258, 0.5079, 0.0671], ["O", "4e", 0.4446, 0.2386, 0.8525]], "relaxed_in": "r²SCAN", "starting_structure": "a measured one from the Crystallography Open Database"}, "ground_state": {"method": "r²SCAN", "program": "dft", "energy_above_hull_meV_per_atom": 0, "magnetic_order": "none"}, "notes_on_the_results": {"notes": ["Without the coupling, neither edge is a threefold level that lies clear of the other bands, so no split-off energy is given."]}, "run_times": {"this_property": ["r²SCAN+SOC single point with band energies (32 atoms, 3×3×3 k-mesh, with a search for the band edges over many further k-points): 26 s on 16 vCPUs (AMD EPYC)."]}}